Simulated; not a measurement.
{"step": "AlH(CH3)2Cl* + Cu* → Al(CH3)2Cl* + CuH*", "face": "θ-CuAl₂(101)", "about": "Part of a network of reactions for the thermal atomic layer deposition of CuAl2 on itself. The slab was cut from the crystal at rev-vdW-DF2's lattice (a = 6.044, c = 4.870 Å), and is 6.3 Å thick, with its lowest 42% of atoms held and Al and Cu outermost. In rev-vdW-DF2 its surface energy is 20% above that of the lowest face that was tried, (001), at chemical potentials midway between those of the film's equilibria with its two neighbouring solids. In rev-vdW-DF2's tests of this slab with Cl, CO and an adatom, a finer k-mesh than the energies' moved an energy of adsorption by up to 0.03 eV (2.5%), a wider cell (where the site was the same) by 0.01 eV (1.1%), and more held layers by 0.11 eV (10.4%), where the percentages are of those energies' mean size. By rev-vdW-DF2's static energies this ending would take up more Al even at the film's Al-poor limit, so a lone fragment here binds to a face that would probably be partly covered. The film is taken to be this form of the crystal, though it may grow in another, or be amorphous.", "method": "Plane-wave PAW DFT in our DFT code. rev-vdW-DF2 made the structures and vibrations, from starts that learned potentials proposed, and r²SCAN+rVV10, optB88-vdW and RPBE are single points on those structures. optB88-vdW is close kin to rev-vdW-DF2, so their agreement shows little, and RPBE has no dispersion, so it binds large fragments too weakly. A star marks what is adsorbed. Each fragment is alone in its cell on a clean face, where a film that grows is crowded and rough. Energies are electronic, with no zero-point energy unless they say so. The slab is Al48Cu24, with its lowest 30 atoms held, in a cell of 1.41 nm² by 25 Å, with a dipole correction. Its k-mesh is 2×2 shifted for structures and 3×3 shifted for energies, which are extrapolated from a Gaussian smearing of 0.2 eV. Each energy had a search for lower electronic states. rev-vdW-DF2's also tested for a magnet, and the other methods have spin only where it found one. Wavenumbers are with the slab held still, so by the reduced mass the stretch of a bond to one of its atoms is too low, by up to about half where that atom is much the lighter. Reactants and products are each at their lowest found, and apart, from runs that aren't among those timed here. For a metal complex that any cycle doses, a whole silane, H2, O2, O3 and N2O, that is only among the forms in which it lands from the gas. Atoms count as bonded within 1.22 times the sum of their covalent radii plus 0.1 Å, and hollows of different stacking aren't told apart.", "search": "The learned potential PET-MAD began 18 scans and 40 guesses with the bonds half made, and refined the lowest, which it also tried at 24 other places. Another learned potential climbed from 32 copies of the lowest tops. DFT tried 3 of the lowest paths, and a lower one may exist. Moves between sites and conformers are taken to be faster than the step. One calculator jumped between all these structures, which is the likely cause of any warning on its trajectory's energy.", "known_errors": ["Against 15 barriers of small molecules on Ru, Rh, Ir and NiAl, derived from measurements (three are those of functionals that match molecular beams, one of them RPBE), the mean absolute error was 0.41 eV (46% of the mean size) in rev-vdW-DF2, 0.50 (55%) in r²SCAN+rVV10, 0.35 (39%) in optB88-vdW and 0.16 (18%) in RPBE. On average rev-vdW-DF2 put the 7 from the gas 0.56 eV (77%) too low, the 5 splittings on the surface 0.29 eV (31%) too low and the 3 recombinations 0.28 eV (22%) too high. In rev-vdW-DF2, 29 differences between them of over 0.2 eV (0.87 on average) were 58% off, and 86% had the right sign. So rev-vdW-DF2 missed our pass mark (0.2 eV and 25%, with differences under 50% off and 85% right in sign). RPBE met it. Trends between faces are barely tested. No measured case had a halogen, a precursor or a large ligand, or was on Mo or a silicide.", "In all 26 whole reactions that were checked against tabulated enthalpies (of metal halides, carbonyls and RuO₄), all four methods put the way from the gaseous precursor to the film too far uphill, by a mean 1.6 to 1.9 eV a molecule (47% to 57% of the mean size). Their spread doesn't show this error, and how it's shared among the steps is unknown.", "A random 162 steps were searched again on PET-MAD alone, about three times as hard and from another seed. In rev-vdW-DF2 its top was over 0.1 eV lower (about 14% of a typical barrier) in 24, and that much higher in 11. Only 10 of the lower ones were converged saddles that lead to the products, and those were at most 0.5 eV lower.", "As a test of the program alone, VASP made r²SCAN+rVV10 single points on the same structures for 1099 steps of smaller fragments without spin. Its barriers differed from our DFT code's by a mean 0.004 eV (0.6% of their mean size), and by at most 0.03."], "outcome": "The top is a saddle that was converged on DFT's forces, with a negative curvature along its mode. DFT relaxations from its two sides gave the structures before and after it. Those could stop at 0.05 eV/Å, so either may be a shelf and no true minimum.", "top_above_the_reactants_eV": {"rev-vdW-DF2": 0.33, "r²SCAN+rVV10": 0.53, "optB88-vdW": 0.32, "RPBE": 0.38, "range": "0.21 eV, 54% of their mean size (0.21 eV without RPBE)"}, "reaction_energy_eV": {"rev-vdW-DF2": -0.05, "r²SCAN+rVV10": 0.02, "optB88-vdW": -0.05, "RPBE": -0.01, "range": "0.07 eV, of values near zero (0.07 eV without RPBE)", "signs": "too near zero to tell"}, "rates": {"about": "By transition-state theory, at kT/h over the highest in free energy of the top and the two sides, with no tunnelling, diffusion or count of equivalent paths. Where two fragments meet, a constant is per site, and is to be multiplied by both coverages. The adsorbate's atoms vibrate harmonically on a rigid slab, with imaginary modes and those under 50 cm⁻¹ raised to that, which understates the entropy of what is loosely bound.", "°C": [200, 300, 400], "forward": {"rev-vdW-DF2_zero_point_change_to_the_top_eV": -0.02, "rev-vdW-DF2_prefactor_over_the_top_at_300_°C_per_s": "3.5e+12", "log10_rate_constant_per_s": {"rev-vdW-DF2": [9.2, 9.8, 10.2], "r²SCAN+rVV10": [7.1, 8.0, 8.7], "optB88-vdW": [9.3, 9.9, 10.3], "RPBE": [8.6, 9.3, 9.8], "range": [2.2, 1.9, 1.6], "range_without_RPBE": [2.2, 1.9, 1.6]}}, "backward": {"rev-vdW-DF2_zero_point_change_to_the_top_eV": -0.02, "rev-vdW-DF2_prefactor_over_the_top_at_300_°C_per_s": "2.6e+12", "log10_rate_constant_per_s": {"rev-vdW-DF2": [8.5, 9.2, 9.7], "r²SCAN+rVV10": [7.2, 8.1, 8.8], "optB88-vdW": [8.7, 9.4, 9.8], "RPBE": [8.4, 9.1, 9.6], "range": [1.5, 1.3, 1.0], "range_without_RPBE": [1.5, 1.3, 1.0]}}}, "in_rev-vdW-DF2": {"apart": {"AlH(CH3)2Cl*": "Al to 1 Al and 1 Cu; Cl to 1 Al; H to 1 Al and 1 Cu", "Cu*": "Cu to 5 Al and 1 Cu", "Al(CH3)2Cl*": "Al to 1 Al and 1 Cu; Cl to 1 Al", "CuH*": "Cu to 5 Al and 1 Cu; H to 1 Al"}, "along_the_path": {"before": {"eV_against_the_top_on_the_structures_mesh": -0.13, "parting_Al1–H11_Å": 1.8, "forming_H11–Cu12_Å": 3.1, "bonded": "Al to 1 Cu; Cl to 1 Al; H to 1 Al and 1 Cu; Cu to 5 Al and 2 Cu"}, "top": {"eV_against_the_top_on_the_structures_mesh": 0.0, "parting_Al1–H11_Å": 2.46, "forming_H11–Cu12_Å": 2.19, "bonded": "Al to 1 Cu; Cl to 1 Al; H to 1 Al and 1 Cu; Cu to 4 Al and 1 Cu"}, "after": {"eV_against_the_top_on_the_structures_mesh": -0.03, "parting_Al1–H11_Å": 2.54, "forming_H11–Cu12_Å": 1.78, "bonded": "Al to 1 Cu; Cl to 1 Al; H to 1 Al and 1 Cu; Cu to 4 Al and 1 Cu"}}, "at_the_top": {"bonds_to_the_slab_Å": {"Al1–Cu(s)": [2.6], "Cl10–Al(s)": [2.35], "H11–Cu(s)": [1.65], "H11–Al(s)": [1.86], "Cu12–Al(s)": [2.36, 2.4, 2.54, 2.67], "Cu12–Cu(s)": [2.69]}, "own_bonds_Å": {"Al1–C2": 1.97, "Al1–C6": 1.97, "Al1–Cl10": 2.41}, "bader_charge_e": -1.57, "bader_charges_e": {"Al1": 2.13, "C2": -0.7, "C6": -0.72, "Cl10": -0.87, "Cu12": -0.83}, "work_function_eV": {"clean": 4.6, "with_it": 4.63}, "d_band_centre_of_the_bonded_atoms_when_clean_eV": -3.54, "largest_move_of_a_slab_atom_Å": 0.58, "wavenumbers_cm-1": "29 47 51 76 85 93 101 105 122 130 135 163 176 214 257 471 552 584 608 664 672 699 839 1164 1175 1236 1385 1387 1396 1400 2913 2924 2986 2994 2996 3005", "structure_Å": "Al1 0.00 0.00 2.28; C2 -1.39 -0.89 3.34; H3 -2.39 -0.44 3.18; H4 -1.47 -1.96 3.08; H5 -1.16 -0.82 4.41; C6 1.87 0.05 2.89; H7 2.55 0.64 2.25; H8 1.90 0.49 3.90; H9 2.28 -0.97 2.96; Cl10 -0.59 2.33 2.15; H11 -1.91 0.21 0.73; Cu12 -3.57 -0.98 -0.06; Cu(s) -0.68 -0.36 -0.21; Al(s) -1.77 1.97 0.15; Cu(s) -3.71 -2.62 -2.18; Al(s) -2.63 -0.18 -2.06; Al(s) -4.61 1.26 -0.66; Al(s) -1.66 -2.71 -0.76; Al(s) -5.37 -2.55 0.24"}}, "doubts": ["Some of these results are doubtful; see the notes after them."], "notes_on_the_results": {"doubts": ["AlH(CH3)2Cl* is 0.10 eV higher in rev-vdW-DF2 in the lowest pose found with no bond past the usual limit.", "On a rigid slab the saddle has no imaginary mode, so its lowest one is left out of the rates."]}, "run_times": ["a search for a fragment's poses with the learned potential PET-MAD (83 atoms): 503 s on 16 vCPUs (AMD EPYC).", "a search for a step's saddles with the learned potential PET-MAD (84 atoms): 1,493 s on 16 vCPUs (Intel Xeon).", "rev-vdW-DF2 search for a saddle and its ends in our DFT code, with the learned potential PET-MAD choosing the steps, 2 runs (84 atoms): 522 to 1,366 s each on 16 vCPUs (AMD EPYC, Intel Xeon).", "rev-vdW-DF2 relaxation of a slab in our DFT code (72 atoms): 53 s on 16 vCPUs (Intel Xeon).", "rev-vdW-DF2 single point on a slab in our DFT code, with a search for lower electronic states, 3 runs (72 to 84 atoms): 18 to 435 s each on 16 vCPUs (AMD EPYC, Intel Xeon).", "r²SCAN+rVV10 single point on a slab in our DFT code, with a search for lower electronic states, 2 runs (72 to 84 atoms): 308 to 322 s each on 16 vCPUs (Intel Xeon).", "optB88-vdW single point on a slab in our DFT code, with a search for lower electronic states, 2 runs (72 to 84 atoms): 32 to 122 s each on 16 vCPUs (Intel Xeon).", "RPBE single point on a slab in our DFT code, with a search for lower electronic states, 2 runs (72 to 84 atoms): 27 to 122 s each on 16 vCPUs (AMD EPYC, Intel Xeon).", "searches for saddles and their ends with a learned potential, and not DFT (84 atoms): 43 s on one shared H100.", "rev-vdW-DF2 force constants of an adsorbate by finite differences in our DFT code, 2 runs (84 atoms): 473 to 600 s each on 16 vCPUs (AMD EPYC)."]}